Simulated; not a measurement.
{"property": "XPS core-level shifts at a defect", "host": "rutile TiO₂", "formula": "TiO2", "space_group": "P4_2/mnm", "defect": "Al on a site of Ti next to Ga on a site of Ti", "symbol": "Al_Ti–Ga_Ti(-2)", "charge": -2, "series": ["Core-level shifts of Al in rutile TiO₂", "Core-level shifts of Ga in rutile TiO₂", "Core-level shifts of the host's atoms around a guest on a site of Ti next to Ga on a site of Ti in rutile TiO₂"], "method": "Every value is calculated by DFT, and not measured, in the plane-wave PAW program VASP 6.6.1. The cell has 144 sites, on a lattice from r²SCAN in our DFT code, with one mean-value k-point, a cutoff of 410 eV, a finer grid for the density than usual and the PAW files Al_GW, Ga_d_GW, O and Ti_sv. The start is the lowest state of this charge in an earlier search of many sites, shapes and spins, in r²SCAN and HSE06. Its relaxation is in the meta-GGA r²SCAN, as a closed shell. That state's bonds, charges and core levels are used to choose at most three atoms, within 5.5 Å of the defect. On that structure, r²SCAN, the screened hybrid HSE06 and the GGA PBEsol give each one's binding energy as the difference of two total energies (ΔSCF), without and with a whole core hole. Its electron leaves the cell, the valence electrons relax, and the atoms and the other core electrons are held. The hole has no spin, and there is no spin–orbit coupling. Such an energy holds a constant of the PAW file, so only its shift is given, from a reference in the same supercell. Our own code aligns each cell with the perfect one by its far atoms' core levels, and takes out the potential of a charged defect's images, as Kumagai and Oba's point charges (Phys. Rev. B 89, 195205) in the crystal's calculated static permittivity. Bader charges are from critic2, with the smooth valence density summed in the whole density's basins, so they can differ from all-electron ones. The warm-ups start from neutral atoms' density, which in a charged cell draws a harmless warning from VASP's mixer (BRMIX).", "definitions": "A positive shift is to a higher binding energy. It's that between two peaks of one sample, with one Fermi level, in the limit of few defects. A defect that moves the Fermi level also moves all the peaks together, which isn't counted. A charged defect's own potential is counted, with no screening by free carriers or by a nearby defect of the other sign. The initial-state part is from the Kohn–Sham core level in the ground state, and the screening part is the rest, which is negative where the electrons screen the hole better than at the reference. The final state is the one that an SCF with a closed shell reached, and there are no satellites, widths or intensities. Few atoms lie beside a dilute defect, so a shift doesn't show that its peak could be seen. A small v is a vacancy.", "lab_check": "This method missed its lab check, whose mark was a mean miss of 25%. On 36 shifts of a host's atom with one or two known bonds changed, r²SCAN's mean miss was 0.63 eV, or 56% of the measured shifts' mean size (59% in HSE06 and 52% in PBEsol). Of the 34 that were measured at 0.3 eV or more, it gave 33 the right sign and 1 almost no shift, but it gave the smaller shift of Si–H in silicon the wrong sign. All are lines of O, C, Si, Ge or As, so no metal's line was checked, and none was measured at a lone defect in a bulk crystal. They are of the same bond at a surface, at an interface or in a film, where its strain, screening and charge differ. Our shift was too large in 13 of the 14 where our defect was charged (mostly O–H), and too small in 15 of the 22 where it was neutral. On 6 shifts between two forms of a guest, mostly in heavily doped or implanted samples, r²SCAN's mean miss was 2.55 eV (89%), with every sign right. Most of that miss is from two shifts in SiO₂ between forms of opposite charge, which it made about 2.5 times too large.", "known_error": "In our tests in r²SCAN, a cell about twice as large moved 35 shifts at 16 charged defects by a mean 0.02 eV (1.5% of their mean size) and at most 0.08, and 12 shifts at 6 neutral ones by a mean 0.04 eV (6%) and at most 0.15, at a deep defect in silicon. A cutoff of 600 eV with harder PAW files for the light elements moved 20 shifts by a mean 0.01 eV (0.7%). Like atoms' core levels in the perfect cells differ by up to 0.04 eV, and mostly by under 0.01, so a shift of under 0.1 eV means little. Searching 61 defects again, with three times the random moves, found a lower state at 7 of their 183 stable charges (4%).", "notes": ["In our tests on a few gas molecules, the frozen core of this PAW file for Al put two Al 2p shifts a mean 0.15 eV (12%) off all-electron ΔSCF's in PySCF."], "lines": [{"line": "Al 2p", "atom": "Al1", "which": "the defect's own Al", "neighbours_in_r²SCAN": "6 O at 1.89 to 1.95 Å", "Bader_charge_in_r²SCAN_e": 2.54, "against": "the line of Al_Ti(-1) in the same crystal", "shift_eV": {"r²SCAN": -0.05, "HSE06": -0.06, "PBEsol": -0.04}, "agreement_between_methods": "The three methods agree that it's within 0.1 eV of zero. They span 0.02 eV.", "parts_in_r²SCAN_eV": {"initial_state": -0.06, "screening": 0.01}, "alignment_and_images_included_in_r²SCAN_eV": -0.01, "reference_sites_in_r²SCAN": [{"neighbours": "6 O at 1.90 to 1.95 Å", "Bader_charge_e": 2.54}]}, {"line": "Ga 2p", "atom": "Ga2", "which": "the defect's own Ga", "neighbours_in_r²SCAN": "6 O at 1.96 to 1.99 Å", "Bader_charge_in_r²SCAN_e": 2.02, "against": "the line of Ga_Ti(-1) in the same crystal", "shift_eV": {"r²SCAN": 0.0, "HSE06": -0.01, "PBEsol": 0.01}, "agreement_between_methods": "The three methods agree that it's within 0.1 eV of zero. They span 0.02 eV.", "parts_in_r²SCAN_eV": {"initial_state": -0.01, "screening": 0.01}, "alignment_and_images_included_in_r²SCAN_eV": -0.01, "reference_sites_in_r²SCAN": [{"neighbours": "6 O at 1.97 to 1.99 Å", "Bader_charge_e": 2.02}]}, {"line": "O 1s", "atom": "O3", "which": "the O whose bonds the defect changes most, or one of several such, which is on or near a site of its own, 1.9 Å from the nearest part of the defect", "neighbours_in_r²SCAN": "1 Ti at 1.85 Å, 1 Al at 1.89 Å and 1 Ga at 1.97 Å", "Bader_charge_in_r²SCAN_e": -1.29, "against": "the line of O in the perfect crystal", "shift_eV": {"r²SCAN": 0.01, "HSE06": -0.07, "PBEsol": 0.06}, "agreement_between_methods": "The three methods agree that it's within 0.1 eV of zero. They span 0.13 eV.", "parts_in_r²SCAN_eV": {"initial_state": -0.35, "screening": 0.36}, "alignment_and_images_included_in_r²SCAN_eV": -0.03, "reference_sites_in_r²SCAN": [{"neighbours": "3 Ti at 1.95 to 1.98 Å", "Bader_charge_e": -1.17}]}], "structure_in_r²SCAN": {"shape": "One Al lies on a 6-fold site of Ti, with 6 O at 1.89 to 1.95 Å. One Ga lies on a 6-fold site of Ti, with 6 O at 1.96 to 1.99 Å. Those two atoms are 2.91 Å apart.", "largest_force_eV_per_Å": 0.03, "triplet_above_the_closed_shell_at_this_structure_and_k_point_eV": 2.35, "nearest_and_most_shifted_atoms": {"columns": "atom, x, y and z (Å from the defect's middle), Bader charge (e), and initial-state shift (eV; Al 2p, Ga 2p, O 1s and Ti 2p) from its own site in the perfect crystal, or for one of the defect's own atoms from its reference", "rows": ["Al1 0.004 0.003 -1.454 +2.54 -0.06", "Ga2 -0.004 -0.003 1.454 +2.02 -0.01", "O3 0.893 -0.896 -0.049 -1.29 -0.35", "O4 -0.893 0.896 -0.050 -1.30 -0.35", "O5 -0.886 0.888 -2.897 -1.28 -0.24", "O6 0.888 -0.889 -2.897 -1.28 -0.24", "O7 1.380 1.380 -1.468 -1.26 -0.13", "O8 -1.375 -1.376 -1.465 -1.25 -0.12", "O9 -1.404 -1.405 1.493 -1.18 +0.00", "O10 1.399 1.400 1.489 -1.18 +0.00", "O11 -0.908 0.909 2.976 -1.19 -0.14", "O12 0.907 -0.908 2.976 -1.19 -0.14", "Ti13 0.013 0.007 -4.375 +2.35 +0.01", "Ti14 -0.015 -0.010 4.423 +2.35 -0.02", "Ti15 -2.196 2.209 0.011 +2.33 -0.19", "Ti16 2.195 -2.211 0.011 +2.33 -0.19"]}, "references": {"Al_Ti(-1)": "One Al lies on a 6-fold site of Ti, with 6 O at 1.90 to 1.95 Å.", "Ga_Ti(-1)": "One Ga lies on a 6-fold site of Ti, with 6 O at 1.97 to 1.99 Å."}, "primitive_cell_Å": ["0.0000 0.0000 2.9532", "4.5962 0.0000 0.0000", "0.0000 4.5962 0.0000"], "supercell_matrix": [[3, 0, 2], [-3, 2, 0], [-3, 0, 2]], "nearest_image_Å": 12.8}, "run_times": ["r²SCAN relaxation in VASP, with core levels and a triplet's single point, 3 runs (144 atoms): 885 to 1,053 s each on 16 vCPUs (Intel Xeon).", "r²SCAN relaxation of the perfect cell in VASP, with core levels (144 atoms): 301 s on 16 vCPUs (AMD EPYC).", "r²SCAN single point in VASP, and its Bader charges in critic2, 4 runs (144 atoms): 422 to 515 s each on 16 vCPUs (AMD EPYC, Intel Xeon).", "r²SCAN single points without a core hole and with each, in VASP, from a semilocal warm-up, 4 runs (144 atoms): 336 to 866 s each on 16 vCPUs (AMD EPYC, Intel Xeon).", "HSE06 single point without a core hole, in VASP, from a semilocal warm-up, 4 runs (144 atoms): 1,464 to 2,952 s each on 16 vCPUs (AMD EPYC).", "HSE06 single point with a core hole, in VASP, from a semilocal warm-up, 6 runs (144 atoms): 1,479 to 2,425 s each on 16 vCPUs (AMD EPYC, Intel Xeon).", "PBEsol single points without a core hole and with each, in VASP, from a semilocal warm-up, 4 runs (144 atoms): 248 to 530 s each on 16 vCPUs (AMD EPYC, Intel Xeon).", "PBEsol single point without a core hole, in VASP, from a semilocal warm-up (144 atoms): 177 s on 16 vCPUs (Intel Xeon)."]}